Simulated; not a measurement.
{"formula": "YGaSnBr6", "space_group": "P4_2nm", "property": "relaxed structure and formation energy", "method": {"name": "r²SCAN+rVV10", "program": "dft"}, "notes": ["A learned potential took the relaxation's first steps, and DFT finished it. No distortion of lower symmetry was looked for, except any that an order of spins or orbitals brings, so the crystal may be unstable against one.", "The values with spin–orbit coupling rest on a further run, with no atom moved. All the others leave it out.", "The hull is built from a list of measured and predicted phases of these elements, in the same method. Most of those were relaxed by a learned potential and then loosely by DFT, which in a few left the potential's cell as it was.", "In our tests the cohesive energies of 22 transition metals missed by 0.4 eV per atom on average, and a compound carries its elements' errors in proportion.", "A label such as Br1 counts that element's sites, in the structure's order.", "Our list of phases has no other structure of this formula, so none was compared.", "The gap of a halide in r²SCAN+rVV10 is typically 25 to 35% too narrow, by our tests."], "structure": {"cell": {"a": 6.945, "c": 12.977}, "sites": [["Y", "2a", 0, 0, 0], ["Ga", "2a", 0, 0, 0.3324], ["Sn", "2a", 0, 0, 0.6661], ["Br", "4c", 0.1904, 0.1904, 0.8383], ["Br", "4c", 0.1973, 0.1973, 0.1563], ["Br", "4c", 0.2171, 0.2171, 0.5024]], "relaxed_in": "r²SCAN+rVV10", "before_relaxation": {"source": "a calculated one from the Alexandria database", "space_group": "P4_2nm", "cell": {"a": 7.066, "c": 13.197}, "sites": [["Y", "2a", 0, 0, 0], ["Ga", "2a", 0, 0, 0.3315], ["Sn", "2a", 0, 0, 0.6658], ["Br", "4c", 0.187, 0.187, 0.8385], ["Br", "4c", 0.1964, 0.1964, 0.1541], ["Br", "4c", 0.2182, 0.2182, 0.5035]]}}, "values": {"formation_energy_eV_per_atom": -1.287, "energy_above_hull_meV_per_atom": 78, "cohesive_energy_eV_per_atom": 3.48, "band_gap_eV": 2.54, "gap_is_direct": false, "least_direct_gap_eV": 2.64, "density_g_per_cm3": 4.02, "volume_Å3_per_atom": 34.78, "magnetic_order": "none", "formation_energy_with_spin_orbit_eV_per_atom": -1.28, "band_gap_with_spin_orbit_eV": 2.48, "least_direct_gap_with_spin_orbit_eV": 2.59, "dimensions_of_bonding": 3, "is_polar": true, "nearest_neighbours_Å": {"Y–Br": 2.78, "Sn–Br": 2.91, "Ga–Br": 3.0}, "neighbours": {"Y": "6 Br (2 at 2.78 and 4 at 2.81 Å) [YBr₆ octahedron, angles 83 to 95°]", "Ga": "6 Br (2 at 3.00, 2 at 3.04 and 2 at 3.07 Å) [GaBr₆ octahedron, angles 81 to 96°]", "Sn": "6 Br (2 at 2.91, 2 at 2.98 and 2 at 3.01 Å) [SnBr₆ octahedron, angles 80 to 95°]", "Br1": "1 Y at 2.81 Å, 1 Sn at 2.91 Å and 1 Ga at 3.04 Å", "Br2": "1 Y at 2.81 Å, 1 Sn at 2.98 Å and 1 Ga at 3.00 Å", "Br3": "1 Y at 2.78 Å, 1 Sn at 3.01 Å and 1 Ga at 3.07 Å"}, "lowest_mixture_of_other_formulas": [{"formula": "YBr3", "space_group": "C2/m", "share_of_atoms": 0.444, "formation_energy_eV_per_atom": -2.13, "structure_is_from": "the Materials Project"}, {"formula": "GaBr2", "space_group": "C2/m", "share_of_atoms": 0.333, "formation_energy_eV_per_atom": -0.838, "structure_is_from": "Alexandria"}, {"formula": "SnBr2", "space_group": "Pnma", "share_of_atoms": 0.167, "formation_energy_eV_per_atom": -0.832, "structure_is_from": "the Materials Project"}, {"formula": "Sn", "share_of_atoms": 0.056}], "energy_above_that_mixture_meV_per_atom": 78}, "notes_on_the_results": {"notes": ["Through its 6 Br, Y shares edges with 1 Ga and 1 Sn, and corners with 4 Ga and 4 Sn. Through its 6 Br, Ga shares edges with 1 Y and 1 Sn, and corners with 4 Y and 4 Sn. Through its 6 Br, Sn shares edges with 1 Y and 1 Ga, and corners with 4 Y and 4 Ga.", "The formation energy is relative to hcp Y (ferromagnetic in r²SCAN+rVV10, unlike the real metal; the moments lower that metal by about 40 meV per Y atom), α-Ga, grey Sn and solid Br₂.", "No moments survive from a start with parallel spins.", "The band gap is indirect, from Γ to X. The least direct gap lies at Γ."], "on_the_method": {"known_error": "On compounds with a large volume per atom in our tests, it missed measured formation enthalpies by 0.06 eV per atom and volumes by 1.7% on average. Its competing phases and elements may have used any of our builds. Put on one zero, their energies agreed within 0.13 meV per atom in nine of ten, but about one magnetic run in fifty ended in another state."}}, "run_times": {"relaxation_and_ground_state": ["The learned potential PET-MAD, first guess at the structure, which DFT may not use (18 atoms): 10 s on 4 vCPUs (AMD EPYC).", "r²SCAN+rVV10 single point, 2 runs (18 atoms): 9 s (8 k-points) and 32 s (16 k-points, spin-polarised) on 4 vCPUs (Intel Xeon).", "r²SCAN+rVV10 relaxation, 2 runs (18 atoms): 13 s (64 k-points, 2 steps) and 22 s (16 k-points, 7 steps) on 16 vCPUs (Intel Xeon).", "r²SCAN+rVV10 single point with band energies, 2 runs (18 atoms, 16 k-points): 20 s (bands at 30 k-points) and 20 s (bands at 14 k-points) on 16 vCPUs (Intel Xeon).", "r²SCAN+rVV10 single point with band energies, 3 runs (18 atoms, 16 k-points): from 17 s to 26 s (both of those: bands at 7 k-points) on 4 vCPUs (Intel Xeon), summing to 62 s.", "r²SCAN+rVV10+SOC single point with band energies (18 atoms, 8 k-points, bands at 11 k-points): 32 s on 16 vCPUs (Intel Xeon).", "Together these used 36 vCPU-minutes."]}}